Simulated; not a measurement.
{"formula": "Mn2SnCl6", "space_group": "P-31m", "property": "orbital make-up of the electronic states", "method": {"name": "r²SCAN+U+rVV10 (U = 1.7 eV on Mn), with Löwdin's projections of the states", "program": "our DFT code", "known_error": "In our tests on eleven compounds of Cr to Ni, VASP's U, which acts on other orbitals than our DFT code's, gave the d states 1 to 9 points more of the valence edge, in one made the lowest empty state another band's, and moved the d states' centre up by up to 0.4 eV and the anion's p down by up to 0.6 in the five where those were compared, while another choice of orbitals often changes a share by 10 to 60% of itself."}, "notes": ["Our DFT code projects the states on free atoms' orbitals, made orthogonal by Löwdin's method, and our own script averages over energy, so counts and shares are approximate.", "A shell's centre is the mean energy of the middle 80% of its filled states, over all its element's atoms, and its marks are the means around their 10% and 90% points. Its count includes its share of the bonds, so a formally empty shell has one too.", "Energies are from the valence-band top, and states are counted down to −12 eV, or −17 for Sn 5s, Sn 5p and Cl 3p. A shell may have gaps between its marks, so its centre is a mean and needn't be a level. Weight in a distant band can pull a mark far out, and the centre too.", "The U lowers the filled states of the shell that it acts on and raises the empty ones, so these figures depend on its size.", "The shares of the highest filled and the lowest empty state are means over any states that are degenerate with them. Those within 0.3 eV can differ, since a flatter band nearby can outweigh that state.", "The rest of the states lies in shells that aren't named, such as most elements' outer s, or in no orbital, as between the atoms. Most metals' empty p shells aren't projected on, so their neighbours' counts and shares take in part of that weight.", "These states are calculated without spin–orbit coupling, which would split Sn 5p.", "The remaining notes are on the crystal's structure and ground state.", "In our tests on five chlorides and bromides, the gap in r²SCAN with a U was up to 1.5 eV too narrow.", "With spin–orbit coupling a gap in r²SCAN+U+rVV10 is usually too narrow, so it needn't be nearer the real one than the gap without.", "r²SCAN+U+rVV10 can choose the wrong magnetic order, or give one to a crystal that really has none."], "structure": {"cell": {"a": 6.511, "c": 6.088}, "sites": [["Mn", "2c", "1/3", "2/3", 0], ["Sn", "1b", 0, 0, 0.5], ["Cl", "6k", 0.3598, 0, 0.2351]], "relaxed_in": "r²SCAN+U+rVV10 (U = 1.7 eV on Mn)", "starting_structure": "a calculated one from the Alexandria database"}, "values": {"filled_shells": {"Mn 3d": {"electrons_per_atom": 5.2, "centre_eV": -3.2, "lower_mark_eV": -4.6, "upper_mark_eV": -1.1}, "Sn 5s": {"electrons_per_atom": 2.0, "centre_eV": -4.66, "lower_mark_eV": -7.4, "upper_mark_eV": -0.3}, "Sn 5p": {"electrons_per_atom": 1.3, "centre_eV": null, "lower_mark_eV": null, "upper_mark_eV": -2.1}, "Cl 3p": {"electrons_per_atom": 5.6, "centre_eV": -2.87, "lower_mark_eV": -4.6, "upper_mark_eV": -1.2}}, "shares_within_0.3_eV_of_the_valence_band_top_percent": {"Cl 3p": 60, "Sn 5s": 22, "Mn 3d": 15, "Sn 5p": 1, "the rest": 2}, "shares_within_0.3_eV_of_the_conduction_band_bottom_percent": {"Sn 5p": 44, "Mn 3d": 35, "Cl 3p": 6, "the rest": 14}, "shares_of_the_highest_filled_state_percent": {"Cl 3p": 59, "Sn 5s": 25, "Mn 3d": 14, "Sn 5p": 1, "the rest": 2}, "shares_of_the_lowest_empty_state_percent": {"Sn 5p": 51, "Mn 3d": 25, "Cl 3p": 6, "the rest": 19}}, "ground_state": {"method": "r²SCAN+U+rVV10", "program": "our DFT code", "energy_above_hull_meV_per_atom": 22, "magnetic_order": "antiferromagnetic"}, "notes_on_the_results": {"notes": ["Part of Sn 5p lies far down, among the s bands, which pull its lower mark down to −15.1 eV, and can pull its centre too, which comes out at −5.44 eV, so neither is given as a value."]}, "run_times": {"this_property": ["Our DFT code, r²SCAN+U+rVV10 single point with density of states (18 atoms, 75 k-points, 500-point k-mesh for the density of states, spin-polarised): 73 s on 16 vCPUs (Intel Xeon)."]}}